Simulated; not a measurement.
{"formula": "Sr2CuFeO3S", "space_group": "P4/nmm", "property": "surface energy and band edges", "of": {"face": "(1 0 1)", "termination": "O, with Fe at 0.08 Å beneath it as cut"}, "method": {"name": "r²SCAN on a slab", "program": "dft", "known_error": "Magnets with a gap are untested, and on ten faces of other crystals ionisation energies were on average 0.8 eV too low in r²SCAN and 0.4 eV off in HSE06, and up to 1.7 and 1.1 too low."}, "notes": ["The slab was started in the crystal's magnetic order, and no other was tried at the face.", "The band edges are the crystal's own, and leave out the face's states in the gap.", "The moments are sizes, for each element's outermost atoms, however deep those lie. Each is within a sphere whose radius is about 0.4 of its atom's shortest bond, so a change in that bond at the face changes the value by that alone.", "The slab's atoms weren't shaken in DFT, so any distortion that orders the orbitals at the face may have been missed. In our tests with a U on six faces whose ions have a choice of orbitals, shaking lowered two surface energies, by 12 and 23%.", "The slab is bare and stoichiometric. A learned potential (PET-OMat) chose its cut and starting positions, from which r²SCAN relaxed it, with its middle held. A reconstruction may have been missed.", "The remaining notes are on the crystal's structure and ground state.", "r²SCAN can choose the wrong magnetic order, or give one to a crystal that really has none."], "caution": "The crystal's structure or ground state is in some doubt; see the notes after the results.", "values": {"surface_energy_J_per_m2": 0.9, "ionisation_energy_eV": 3.92, "electron_affinity_eV": 2.93, "gap_at_face_eV": 0.38, "filled_surface_states_above_valence_top_eV": 0.38, "empty_surface_states_below_conduction_bottom_eV": 0.24, "tensile_surface_stress_averaged_over_directions_N_per_m": 1.3, "outer_atoms_move_out_from_slab_middle_A": {"O": 0.05}, "moment_within_spheres_of_topmost_atoms_μB": {"Fe": 3.53}, "their_moment_within_spheres_in_the_crystal_μB": {"Fe": 3.61}}, "structure": {"origin_choice": 2, "cell": {"a": 3.883, "c": 15.69}, "sites": [["Sr", "2c", 0.25, 0.25, 0.1842], ["Sr", "2c", 0.25, 0.25, 0.4118], ["Cu", "2a", 0.75, 0.25, 0], ["Fe", "2c", 0.25, 0.25, 0.6897], ["O", "2c", 0.25, 0.25, 0.5687], ["O", "4f", 0.75, 0.25, 0.2884], ["S", "2c", 0.25, 0.25, 0.9102]], "relaxed_in": "r²SCAN", "starting_structure": "a calculated one from the Materials Project", "slab": {"atoms": 160, "thickness_A": 18.8, "surface_cell": {"a": 7.77, "b": 16.62, "gamma": 76.5}}}, "ground_state": {"method": "r²SCAN", "program": "dft", "energy_above_hull_meV_per_atom": 0, "magnetic_order": "antiferromagnetic"}, "notes_on_the_results": {"notes": ["A calculation of the band edges in HSE06 failed.", "The cut breaks 12.7 Sr–O (2.54 to 2.76 Å), 6.4 Sr–S (3.12 Å), 3.2 Cu–Cu (2.75 Å), 3.2 Cu–S (2.40 Å) and 3.2 Fe–O (1.97 Å) bonds per nm², for the two new faces together.", "The remaining notes are on the crystal's structure and ground state.", "Without a U, the gap in r²SCAN of a compound with moments on an open d shell can be several times too narrow."]}, "run_times": {"this_property": ["The learned potential PET-OMat, first guess at the structure, which DFT may not use (32 atoms): 8 s on 4 vCPUs (Intel Xeon).", "The learned potential PET-OMat, screening and relaxations of candidate slabs, 4 runs: from 65 s (at most 96 atoms, 1 face) to 7.7 min (at most 200 atoms, 8 faces) on 16 vCPUs, summing to 13 min.", "r²SCAN relaxation in a fixed cell, 8 runs (spin-polarised, cell with vacuum): from 57 s (32 atoms, 25 k-points, 4 steps) to 6.8 min (160 atoms, 6 k-points, 5 steps) on 16 vCPUs (AMD EPYC), summing to 28 min.", "r²SCAN single point, 13 runs (spin-polarised): from 43 s (32 atoms, 108 k-points) to 8.1 min (160 atoms, 8 k-points, cell with vacuum) on 16 vCPUs, summing to 37 min.", "r²SCAN single point, 2 runs (32 atoms, 9 k-points, spin-polarised, cell with vacuum): 34 to 81 s each on 4 vCPUs (AMD EPYC).", "r²SCAN single point with band energies, 5 runs (spin-polarised): from 26 s (32 atoms, 36 k-points, bands at 1 k-point) to 19 min (160 atoms, 8 k-points, bands at 17 k-points, cell with vacuum) on 16 vCPUs (AMD EPYC), summing to 44 min.", "r²SCAN single point with band energies (32 atoms, 16 k-points, bands at 1 k-point, spin-polarised): 51 s on 4 vCPUs (AMD EPYC).", "HSE06 single point with band energies (32 atoms, 16 k-points, bands at 2 k-points, spin-polarised): 1.9 min on 16 vCPUs (AMD EPYC).", "HSE06 single point, 2 runs (32 atoms, 9 k-points, spin-polarised, cell with vacuum): 26 to 30 min each on 16 vCPUs (AMD EPYC).", "HSE06 single point, out of memory, 2 runs (96 atoms, spin-polarised, cell with vacuum): 12 s (3 k-points) and 49 s (6 k-points) on 16 vCPUs (AMD EPYC).", "Together these used 48 vCPU-hours.", "These runs were for 4 cuts of its faces together."]}}